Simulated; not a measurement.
{"formula": "PbMo3(BO3)4", "space_group": "C2", "property": "electric field gradients and quadrupole couplings", "method": {"name": "r²SCAN+U (U = 2.7 eV on Mo)", "program": "dft", "known_error": "In our tests on 74 crystals, none a known magnet or with a U, 83 quadrupole couplings lay typically 10% from the measured ones, but small ones can be far off, and in four salts with nearly degenerate d orbitals Fe's Mössbauer splittings were mostly 1.6 to 3 times too large."}, "notes": ["The gradients are for atoms at rest. Vzz is the tensor's principal value of largest size. A coupling is the size of eQVzz/h, for the isotope's tabulated quadrupole moment Q (Stone, IAEA, INDC(NDS)-0833, 2021). A site's number counts its element's sites in the structure's order.", "Spin–orbit coupling is left out, which can move the gradients at and beside Pb. In our tests it moved some heavy elements' by next to nothing, and Bi's in Bi₂Se₃ by over half.", "We haven't compared a gradient at Pb with measurement, so the known error doesn't cover it.", "The gradients are those of the magnetic state, whose order, uneven filling of the orbitals or slight distortion can give a site a gradient or an asymmetry that the structure's symmetry forbids. Where it makes a site's atoms differ, the largest is given. An NQR line leaves out the hyperfine field of that order, which would split it.", "The remaining notes are on the crystal's structure and ground state.", "The gap in r²SCAN+U may be too narrow, but a U on Mo or W can also open a gap in a crystal that is really a metal.", "r²SCAN+U can choose the wrong magnetic order, or give one to a crystal that really has none.", "With a U, an order of the d orbitals can distort a crystal far more than it really does."], "caution": "Some of these results are doubtful; see the notes after them.", "values": {"sites": {"Pb": {"Vzz_1e21_V_per_m2": -13.9, "asymmetry": 1.0}, "Mo1": {"Vzz_1e21_V_per_m2": -11.3, "asymmetry": 0.28, "isotope": "95Mo", "quadrupole_coupling_size_MHz": 6.03, "highest_NQR_line_MHz": 1.78}, "Mo2": {"Vzz_1e21_V_per_m2": -4.7, "asymmetry": 0.2, "isotope": "95Mo", "quadrupole_coupling_size_MHz": 2.5, "highest_NQR_line_MHz": 0.745}, "B1": {"Vzz_1e21_V_per_m2": 2.72, "asymmetry": 0.14, "Vzz_axis": "at 88° to its shortest bond (to O)", "isotope": "11B", "quadrupole_coupling_size_MHz": 2.67, "highest_NQR_line_MHz": 1.34}, "B2": {"Vzz_1e21_V_per_m2": 2.8, "asymmetry": 0.07, "Vzz_axis": "at 90° to its shortest bond (to O)", "isotope": "11B", "quadrupole_coupling_size_MHz": 2.75, "highest_NQR_line_MHz": 1.38}, "B3": {"Vzz_1e21_V_per_m2": 2.63, "asymmetry": 0.28, "Vzz_axis": "at 87° to its shortest bond (to O)", "isotope": "11B", "quadrupole_coupling_size_MHz": 2.58, "highest_NQR_line_MHz": 1.31}, "O1": {"Vzz_1e21_V_per_m2": -8.74, "asymmetry": 0.46, "isotope": "17O", "quadrupole_coupling_size_MHz": 5.41, "highest_NQR_line_MHz": 1.56}, "O2": {"Vzz_1e21_V_per_m2": -7.14, "asymmetry": 0.59, "isotope": "17O", "quadrupole_coupling_size_MHz": 4.42, "highest_NQR_line_MHz": 1.25}, "O3": {"Vzz_1e21_V_per_m2": -8.62, "asymmetry": 0.61, "isotope": "17O", "quadrupole_coupling_size_MHz": 5.34, "highest_NQR_line_MHz": 1.51}, "O4": {"Vzz_1e21_V_per_m2": -6.74, "asymmetry": 0.75, "isotope": "17O", "quadrupole_coupling_size_MHz": 4.17, "highest_NQR_line_MHz": 1.15}, "O5": {"Vzz_1e21_V_per_m2": -6.87, "asymmetry": 0.75, "isotope": "17O", "quadrupole_coupling_size_MHz": 4.25, "highest_NQR_line_MHz": 1.17}, "O6": {"Vzz_1e21_V_per_m2": -7.85, "asymmetry": 0.79, "isotope": "17O", "quadrupole_coupling_size_MHz": 4.86, "highest_NQR_line_MHz": 1.33}, "O7": {"Vzz_1e21_V_per_m2": 5.76, "asymmetry": 0.87, "isotope": "17O", "quadrupole_coupling_size_MHz": 3.57, "highest_NQR_line_MHz": 0.964}}}, "structure": {"cell": {"a": 7.797, "b": 9.812, "c": 6.327, "beta": 111.86}, "sites": [["Pb", "2a", 0, 0, 0], ["Mo", "2a", 0, 0.4415, 0], ["Mo", "4c", 0.2239, 0.7751, 0.5555], ["B", "2b", 0, 0.0556, 0.5], ["B", "2b", 0, 0.4981, 0.5], ["B", "4c", 0.2202, 0.7208, 0.0613], ["O", "2b", 0, 0.6373, 0.5], ["O", "2b", 0, 0.9143, 0.5], ["O", "4c", 0.0633, 0.4274, 0.3544], ["O", "4c", 0.0816, 0.1208, 0.3721], ["O", "4c", 0.1726, 0.7926, 0.2114], ["O", "4c", 0.1881, 0.5833, 0.0216], ["O", "4c", 0.1992, 0.2909, 0.0731]], "relaxed_in": "r²SCAN+U (U = 2.7 eV on Mo)", "starting_structure": "a calculated one from the Alexandria database"}, "ground_state": {"method": "r²SCAN+U", "program": "dft", "energy_above_hull_meV_per_atom": 53, "magnetic_order": "antiferromagnetic"}, "notes_on_the_results": {"notes": ["By Löwdin's projections, B1's p orbital along the axis of Vzz holds 0.53 electrons, and the two across it 0.64 each on average; B2's p orbital along the axis of Vzz holds 0.49 electrons, and the two across it 0.63 each on average; B3's p orbital along the axis of Vzz holds 0.51 electrons, and the two across it 0.64 each on average. These counts move charge from anions to cations, so they compare only between sites with like neighbours, and to about 0.03 electron. In our tests an imbalance of under 0.2 electron followed the gradient poorly.", "Where the asymmetry is near 1, Vzz's sign and axis say little.", "The remaining notes are on the crystal's structure and ground state.", "The crystal's relaxation began in space group R32 with 20 atoms in the primitive cell, and didn't keep that symmetry.", "Against the structure on which the magnetic orders were first compared, the lowest one's relaxation shifts atoms by up to 0.10 Å.", "The electrons with a U may settle in several states, and this is the lowest that a search found in this cell.", "A U works against bonds between atoms of Mo or W, and favours moments in their place. In this crystal, atoms of Mo or W have moments, and their polyhedra share edges or faces. Not all such neighbours really bond. But if these do, their moments, their couplings and the gap may be false, and a form with shorter bonds may be more stable. An oxide may also seem much more stable than it is: of 36 with such moments, the U lowered the energy above the hull in 28, and by over 100 meV per atom in 11."]}, "run_times": {"this_property": ["r²SCAN+U single point with electric field gradients (40 atoms, 108 k-points, spin-polarised): 64 s on 16 vCPUs (Intel Xeon).", "r²SCAN+U single point (40 atoms, 108 k-points, spin-polarised): 2.0 min on 16 vCPUs (Intel Xeon).", "Together these used 49 vCPU-minutes."]}}